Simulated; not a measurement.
{"formula": "ZrFeCoSi2", "space_group": "I-4m2", "property": "plasma frequency and Fermi velocity", "method": {"name": "r²SCAN", "program": "The DFT code and BoltzTraP2 26.3.1", "known_error": "In our tests on 28 metals, its plasma frequencies missed the measured ones by 13% in the median and were mostly too high, most of all in the magnets Fe and FeSn, at 1.7 and 2.6 times the measured."}, "notes": ["BoltzTraP2 interpolated the bands from 264 irreducible k-points. The sums over the Fermi surface are at 300 K, without spin–orbit coupling. The plasma frequency is Drude's, unscreened. All electrons are taken to have one mean free path λ, which isn't calculated. Correlations that make electrons heavier are left out.", "The remaining notes are on the crystal's structure and ground state.", "r²SCAN puts the magnetic metals Cr, Fe and Co too low in energy beside many of their compounds, so one that has been made can seem unstable, most of all where that element is among its competing phases."], "structure": {"cell": {"a": 3.784, "c": 9.377}, "sites": [["Zr", "2a", 0, 0, 0], ["Fe", "2c", 0, 0.5, 0.25], ["Co", "2d", 0, 0.5, 0.75], ["Si", "4e", 0, 0, 0.3731]], "relaxed_in": "r²SCAN", "starting_structure": "a calculated one from the Open Quantum Materials Database"}, "values": {"plasma_frequency_eV": 4.02, "rms_fermi_velocity_1e5_m_per_s": 4.08, "resistivity_times_mean_free_path_1e-16_ohm_m2": 13.8, "lowest_plasma_frequency_eV": 3.5, "highest_plasma_frequency_eV": 4.9, "resistivity_times_mean_free_path_along_best_axis_1e-16_ohm_m2": 10.4, "resistivity_times_mean_free_path_along_worst_axis_1e-16_ohm_m2": 16.5}, "ground_state": {"method": "r²SCAN", "program": "dft", "energy_above_hull_meV_per_atom": 27, "magnetic_order": "none"}, "notes_on_the_results": {"notes": ["The plasma frequency is 3.50 eV in the ab plane and 4.90 along c, with a root mean square of 4.02. On their own k-mesh, these sums have 0.50 states per eV and atom at the Fermi level.", "The resistivity times λ is 16.5 × 10⁻¹⁶ Ω m² in the ab plane and 10.4 along c, with a harmonic mean of 13.8."]}, "run_times": {"this_property": ["r²SCAN single point with band energies, 3 runs (5 atoms, 864 k-points): from 14 s (bands at 108 k-points) to 22 s (bands at 264 k-points) on 4 vCPUs (AMD EPYC), summing to 56 s.", "BoltzTraP2, band interpolation and Boltzmann transport, 2 runs (5 atoms, 6 bands): 5 s (108 irreducible k-points) and 7 s (264 irreducible k-points) on 4 vCPUs (AMD EPYC).", "Together these used 4.5 vCPU-minutes."]}}